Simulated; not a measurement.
{"formula": "CuAuTe2Se2", "space_group": "P2/c", "property": "band gap", "method": {"name": "HSE06, without phonons or spin–orbit coupling, but for the values that name the coupling", "program": "dft", "known_error": "In our tests on 80 compounds of Cu or Ag, HSE06 missed the measured gap by 0.35 eV on average, and was usually too narrow."}, "notes": ["HSE06's band edges were sought on its k-mesh, at points where the ground state's bands lie at or near their edges, and where its own levels pointed to a narrower gap. So a place that symmetry doesn't fix is usually taken from those bands, and is only rough.", "The change that spin–orbit coupling makes to the gap is from HSE06 made self-consistent with it.", "Coordinates of k are in the reciprocal axes of the conventional cell.", "The remaining notes are on the crystal's structure and ground state.", "r²SCAN puts Cu's and Ag's filled d levels too high, so such a compound's gap is typically 0.6 to 1.1 eV too narrow, and can close."], "structure": {"cell": {"a": 8.359, "b": 4.434, "c": 9.722, "beta": 124.1}, "sites": [["Cu", "2e", 0, -0.0189, 0.25], ["Au", "2b", 0.5, 0.5, 0], ["Te", "4g", 0.1876, 0.4214, 0.6905], ["Se", "4g", 0.2888, 0.1141, 0.521]], "relaxed_in": "r²SCAN", "starting_structure": "a calculated one, made by putting other elements into a structure from the Materials Project or the Crystallography Open Database and relaxing it with the learned potential PET-OMat"}, "values": {"band_gap_eV": 0.25, "gap_type": "indirect", "valence_top_at": "near k = (0.06, 0.5, 0.38)", "conduction_bottom_at": "zone-boundary point k = (0, 0.5, 0)", "least_direct_gap_eV": 0.66, "least_direct_gap_at": "near k = (0.23, 0.24, −0.28)", "band_gap_with_spin_orbit_eV": 0.26, "least_direct_gap_with_spin_orbit_eV": 0.71}, "ground_state": {"method": "r²SCAN", "program": "dft", "energy_above_hull_meV_per_atom": 51, "band_gap_eV": 0.0, "band_gap_with_spin_orbit_eV": 0.0, "magnetic_order": "none"}, "run_times": {"this_property": ["HSE06 single point with band energies, 12 runs (12 atoms): from 21 s (12 k-points, bands at 10 k-points) to 51 s (54 k-points, bands at 15 k-points) on 16 vCPUs (AMD EPYC), summing to 7.5 min.", "HSE06 single point, 3 runs (12 atoms): from 11 s (12 k-points) to 31 s (54 k-points) on 16 vCPUs, summing to 71 s.", "HSE06+SOC single point with band energies, 3 runs (12 atoms, 45 k-points): from 3.4 min (bands at 3 k-points) to 7.6 min (bands at 21 k-points) on 16 vCPUs (AMD EPYC), summing to 18 min.", "Together these used 7.1 vCPU-hours."]}}